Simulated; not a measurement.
{"formula": "Ba3Dy2P4S16", "space_group": "Pbcn", "property": "relaxed structure and ground state", "method": {"name": "BLYP", "program": "our DFT code", "in_general": "The crystal is relaxed with density functional theory in our DFT code, a plane-wave PAW code, using BLYP, a GGA functional, with spin. DFT starts from a learned potential's guess (PET-MAD or PET-OMat) where that lies near the starting structure, and from the starting structure too where the guess goes far. A few collinear magnetic orders are tried wherever a moment survives, and the relaxation keeps the starting symmetry unless such an order lowers it. All this is at 0 K, for perfectly ordered crystals, without zero-point energy, spin–orbit coupling, a Hubbard U or long-range dispersion forces.", "caveats": ["Holding 4f in the core can leave false steps in formation energy against La and Lu, which keep it in the valence. We haven't measured them in BLYP. A frozen 4f shell overstates the lanthanides' contraction. In our r²SCAN tests against measured cells, insulators' volumes were typically 2% too large with Pr or Nd and 1 to 2% too small with Dy to Tm, against 0.5% too large with Y, La or Lu.", "Our PAW files hold the 4f electrons of Dy in the core, as those of a trivalent ion, so its 4f moments and levels are left out unless a method treats that shell by name."]}, "notes": ["Dy is calculated as trivalent, with its 4f electrons held in the core, so their moment and levels are left out. Its PAW file is pslibrary's, regenerated by Quantum ESPRESSO 7.5's atomic code with an added f projector that was set by agreement with VASP.", "Holding 4f in the core can leave false steps in formation energy against La and Lu, which keep it in the valence. We haven't measured them in BLYP. A frozen 4f shell overstates the lanthanides' contraction. In our r²SCAN tests against measured cells, insulators' volumes were typically 2% too large with Pr or Nd and 1 to 2% too small with Dy to Tm, against 0.5% too large with Y, La or Lu."], "values": {"volume_Å3_per_atom": 27.91, "density_g_per_cm3": 3.27, "formation_energy_eV_per_atom": -1.195, "band_gap_eV": 2.37, "least_direct_gap_eV": 2.37, "magnetic_order_without_4f_moments": "none"}, "structure": {"cell": {"a": 19.979, "b": 10.676, "c": 13.086}, "sites": [["Ba", "4c", 0, 0.1124, 0.25], ["Ba", "8d", 0.225, 0.2081, 0.5946], ["Dy", "8d", 0.073, 0.3731, 0.8867], ["P", "8d", 0.1015, 0.4935, 0.1409], ["P", "8d", 0.131, 0.0676, 0.9476], ["S", "8d", 0.0182, 0.3872, 0.0978], ["S", "8d", 0.0337, 0.1231, 0.9127], ["S", "8d", 0.0676, 0.3253, 0.6701], ["S", "8d", 0.1485, 0.0708, 0.1055], ["S", "8d", 0.1488, 0.1066, 0.3883], ["S", "8d", 0.1489, 0.4346, 0.2693], ["S", "8d", 0.1649, 0.4975, 0.5163], ["S", "8d", 0.189, 0.213, 0.8827]], "relaxed_in": "BLYP", "starting_structure": "a measured one from the Crystallography Open Database", "before_relaxation": {"space_group": "Pbcn", "cell": {"a": 19.112, "b": 10.265, "c": 12.602}, "sites": [["Ba", "4c", 0, 0.1194, 0.25], ["Ba", "8d", 0.2277, 0.2107, 0.6114], ["Dy", "8d", 0.0734, 0.3718, 0.887], ["P", "8d", 0.1025, 0.495, 0.1398], ["P", "8d", 0.1312, 0.0615, 0.9513], ["S", "8d", 0.0157, 0.3867, 0.0996], ["S", "8d", 0.0315, 0.1185, 0.9146], ["S", "8d", 0.0692, 0.3189, 0.6683], ["S", "8d", 0.1469, 0.0691, 0.1131], ["S", "8d", 0.1502, 0.1175, 0.3944], ["S", "8d", 0.1525, 0.433, 0.2695], ["S", "8d", 0.1681, 0.4938, 0.514], ["S", "8d", 0.1925, 0.207, 0.8854]]}}, "measured": ["The calculation began from the structure of COD 4000670 (Klawitter et al., Chemistry of Materials, 2005, doi:10.1021/cm051860n)."], "notes_on_the_results": {"notes": ["Relaxed Ba₃Dy₂P₄S₁₆: space group Pbcn, 100 atoms in the primitive cell, 27.91 Å³ per atom, 3.27 g/cm³", "Neighbours: Ba1 has 8 S at 3.36 to 3.56 Å [distorted BaS₈ cube]. Ba2 has 9 S at 3.28 to 3.84 Å. Dy has 8 S at 2.80 to 3.15 Å. P1 and P2 have 4 S at 2.03 to 2.12 Å. S1 and S3 have 1 P at 2.08 to 2.09 Å, 2 Dy at 2.88 to 3.15 Å and 1 Ba at 3.53 to 3.56 Å. S2 and S6 have 1 P at 2.03 to 2.08 Å, 1 Dy at 2.80 to 2.98 Å and 1 Ba at 3.36 to 3.73 Å. S4 has 1 P at 2.10 Å and 3 Ba (1 at 3.35, 1 at 3.46 and 1 at 3.55 Å). S5 has 1 P at 2.05 Å and 2 Ba at 3.28 and 3.48 Å. S7 has 1 P at 2.07 Å, 1 Dy at 2.86 Å and 2 Ba at 3.31 and 3.47 Å. S8 has 1 P at 2.12 Å, 1 Dy at 2.88 Å and 2 Ba at 3.37 and 3.84 Å. The shortest Ba–P distance is 3.99 Å.", "Formation energy: −1.195 eV per atom, from bcc Ba (space group Im-3m), hcp Dy (space group P6_3/mmc), black P (space group Cmce; measured enthalpies usually start from red P or else from white P, which lies higher) and orthorhombic S₈ (space group Fddd).", "Magnetism: no moments survive from a start with parallel spins. Dy's 4f moment is left out, since its 4f electrons are held in the core.", "Band gap (BLYP): 2.37 eV, direct, at a point near k = (0, 0, 0.11). Here k is in the reciprocal axes of the conventional cell."]}, "run_times": {"this_calculation": ["The learned potential PET-OMat, first guess at the structure, which DFT may not use (100 atoms): 16 s on 4 vCPUs (AMD EPYC).", "Our DFT code, BLYP single point, 2 runs (100 atoms): 72 s (4 k-points, spin-polarised) and 1.8 min (18 k-points) on 16 vCPUs.", "Our DFT code, BLYP relaxation (100 atoms, 4 k-points, 10 steps): 4.2 min on 16 vCPUs (AMD EPYC).", "Our DFT code, BLYP single point with band energies, 3 runs (100 atoms, 4 k-points): from 1.7 min (bands at 8 k-points) to 5.7 min (bands at 19 k-points) on 16 vCPUs, summing to 9.5 min.", "Together these used 4.5 vCPU-hours."]}}